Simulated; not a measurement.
{"formula": "Ta2Pd3Se8", "space_group": "Pbam", "property": "spin–orbit splittings at the band edges", "method": {"name": "r²SCAN with spin–orbit coupling", "program": "dft", "known_error": "In our tests on 11 semiconductors with no atom heavier than tellurium, r²SCAN's split-off energies were typically 5% under the measured ones (in Carrier and Wei, arXiv:cond-mat/0403409), while its gaps are usually too narrow, and its spin splittings have had only one test against measurement (Sakano et al., arXiv:1205.3005)."}, "notes": ["The bands, and so the gap, were made self-consistent with spin–orbit coupling, with no atom moved.", "The crystal has an inversion, which with time reversal keeps every level twofold, so no band's spins are split.", "Coordinates of k are in the reciprocal axes of the conventional cell."], "values": {"r²SCAN_gap_without_the_coupling_eV": 0.8, "r²SCAN_gap_with_the_coupling_eV": 0.78, "valence_top_at": "near k = (0, 0.42, 0)", "conduction_bottom_at": "near k = (0, 0, 0.23)", "valence_spin_splitting_meV": 0, "valence_spin_splitting_coefficient_α_eV_Å": 0, "conduction_spin_splitting_meV": 0, "conduction_spin_splitting_coefficient_α_eV_Å": 0}, "structure": {"cell": {"a": 11.053, "b": 15.456, "c": 3.583}, "sites": [["Pd", "2a", 0, 0, 0], ["Pd", "4g", 0.1406, 0.2782, 0], ["Ta", "4h", 0.2007, 0.8769, 0.5], ["Se", "4g", 0.0322, 0.8434, 0], ["Se", "4g", 0.2223, 0.9996, 0], ["Se", "4h", 0.0679, 0.3759, 0.5], ["Se", "4h", 0.2334, 0.7134, 0.5]], "relaxed_in": "r²SCAN", "starting_structure": "a calculated one from the Materials Project"}, "ground_state": {"method": "r²SCAN", "program": "dft", "energy_above_hull_meV_per_atom": 0, "magnetic_order": "none"}, "notes_on_the_results": {"notes": ["Without the coupling, neither edge is a threefold level that lies clear of the other bands, so no split-off energy is given.", "The remaining notes are on the crystal's structure and ground state.", "At its size, the gap in r²SCAN is typically 20 to 40% too narrow, by our tests, and can be under half the real one."]}, "run_times": {"this_property": ["r²SCAN+SOC single point with band energies (26 atoms, 24 k-points, with a search for the band edges over many further k-points): 63 s on 16 vCPUs (AMD EPYC)."]}}